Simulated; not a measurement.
{"step": "SiH(CH3)2* → SiHCH3* + CH3*", "face": "Mo(110)", "about": "Part of a network of reactions for the thermal atomic layer deposition of Mo on itself. The slab was cut from the crystal at rev-vdW-DF2's lattice (a = 3.149 Å), and is 6.7 Å thick, with its lowest 50% of atoms held. In rev-vdW-DF2's tests of this slab with Cl, CO and an adatom, a finer k-mesh than the energies' moved an energy of adsorption by up to 0.03 eV (1.5%), a wider cell (where the site was the same) by 0.02 eV (0.8%), and more held layers by 0.02 eV (0.9%), where the percentages are of those energies' mean size. ", "method": "Plane-wave PAW DFT in our DFT code. rev-vdW-DF2 made the structures and vibrations, from starts that learned potentials proposed, and r²SCAN+rVV10, optB88-vdW and RPBE are single points on those structures. optB88-vdW is close kin to rev-vdW-DF2, so their agreement shows little, and RPBE has no dispersion, so it binds large fragments too weakly. A star marks what is adsorbed. Each fragment is alone in its cell on a clean face, where a film that grows is crowded and rough. Energies are electronic, with no zero-point energy unless they say so. The slab is Mo64, with its lowest 32 atoms held, in a cell of 1.12 nm² by 25 Å, with a dipole correction. Its k-mesh is 2×2 shifted for structures and 3×3 for energies, which are extrapolated from a Gaussian smearing of 0.2 eV. Each energy had a search for lower electronic states. rev-vdW-DF2's also tested for a magnet, and the other methods have spin only where it found one. Wavenumbers are with the slab held still, so by the reduced mass the stretch of a bond to one of its atoms is too low, by up to about half where that atom is much the lighter. Reactants and products are each at their lowest found, and apart, from runs that aren't among those timed here. Atoms count as bonded within 1.22 times the sum of their covalent radii plus 0.1 Å, and hollows of different stacking aren't told apart.", "search": "The learned potential PET-MAD began 18 scans and 40 guesses with the bonds half made, and refined the lowest, which it also tried at 24 other places. Another learned potential climbed from 32 copies of the lowest tops. DFT tried 3 of the lowest paths, and a lower one may exist. Moves between sites and conformers are taken to be faster than the step. One calculator jumped between all these structures, which is the likely cause of any warning on its trajectory's energy.", "known_errors": ["Against 15 barriers of small molecules on Ru, Rh, Ir and NiAl, derived from measurements (three are those of functionals that match molecular beams, one of them RPBE), the mean absolute error was 0.41 eV (46% of the mean size) in rev-vdW-DF2, 0.50 (55%) in r²SCAN+rVV10, 0.35 (39%) in optB88-vdW and 0.16 (18%) in RPBE. On average rev-vdW-DF2 put the 7 from the gas 0.56 eV (77%) too low, the 5 splittings on the surface 0.29 eV (31%) too low and the 3 recombinations 0.28 eV (22%) too high. In rev-vdW-DF2, 29 differences between them of over 0.2 eV (0.87 on average) were 58% off, and 86% had the right sign. So rev-vdW-DF2 missed our pass mark (0.2 eV and 25%, with differences under 50% off and 85% right in sign). RPBE met it. Trends between faces are barely tested. No measured case had a halogen, a precursor or a large ligand, or was on Mo or a silicide.", "A random 162 steps were searched again on PET-MAD alone, about three times as hard and from another seed. In rev-vdW-DF2 its top was over 0.1 eV lower (about 14% of a typical barrier) in 24, and that much higher in 11. Only 10 of the lower ones were converged saddles that lead to the products, and those were at most 0.5 eV lower.", "As a test of the program alone, VASP made r²SCAN+rVV10 single points on the same structures for 1099 steps of smaller fragments without spin. Its barriers differed from our DFT code's by a mean 0.004 eV (0.6% of their mean size), and by at most 0.03."], "outcome": "The top is a saddle that was converged on DFT's forces, with a negative curvature along its mode. DFT relaxations from its two sides gave the structures before and after it. Those could stop at 0.05 eV/Å, so either may be a shelf and no true minimum.", "top_above_the_reactants_eV": {"rev-vdW-DF2": 0.45, "r²SCAN+rVV10": 0.45, "optB88-vdW": 0.52, "RPBE": 0.57, "range": "0.12 eV, 24% of their mean size (0.07 eV without RPBE)"}, "reaction_energy_eV": {"rev-vdW-DF2": -0.63, "r²SCAN+rVV10": -0.72, "optB88-vdW": -0.54, "RPBE": -0.55, "range": "0.18 eV, 30% of their mean size (0.18 eV without RPBE)", "signs": "agree"}, "rates": {"about": "By transition-state theory, at kT/h over the highest in free energy of the top and the two sides, with no tunnelling, diffusion or count of equivalent paths. Where two fragments meet, a constant is per site, and is to be multiplied by both coverages. The adsorbate's atoms vibrate harmonically on a rigid slab, with imaginary modes and those under 50 cm⁻¹ raised to that, which understates the entropy of what is loosely bound.", "°C": [200, 300, 400], "forward": {"rev-vdW-DF2_zero_point_change_to_the_top_eV": -0.06, "rev-vdW-DF2_prefactor_over_the_top_at_300_°C_per_s": "4.6e+12", "log10_rate_constant_per_s": {"rev-vdW-DF2": [8.4, 9.2, 9.8], "r²SCAN+rVV10": [8.4, 9.2, 9.7], "optB88-vdW": [7.7, 8.6, 9.2], "RPBE": [7.2, 8.2, 8.9], "range": [1.2, 1.0, 0.9], "range_without_RPBE": [0.7, 0.6, 0.6]}}, "backward": {"rev-vdW-DF2_zero_point_change_to_the_top_eV": 0.02, "rev-vdW-DF2_prefactor_over_the_top_at_300_°C_per_s": "1.8e+12", "log10_rate_constant_per_s": {"rev-vdW-DF2": [0.5, 2.5, 4.0], "r²SCAN+rVV10": [-0.4, 1.8, 3.3], "optB88-vdW": [0.7, 2.7, 4.1], "RPBE": [0.2, 2.3, 3.8], "range": [1.1, 0.9, 0.8], "range_without_RPBE": [1.1, 0.9, 0.8]}}}, "in_rev-vdW-DF2": {"apart": {"SiH(CH3)2*": "Si to 3 Mo; H to 1 Mo (×2); C to 1 Mo", "CH3*": "C to 3 Mo", "SiHCH3*": "Si to 4 Mo; H to 1 Mo"}, "along_the_path": {"before": {"eV_against_the_top_on_the_structures_mesh": -0.42, "parting_Si5–C7_Å": 1.92, "bonded": "Si to 3 Mo; H to 1 Mo (×2); C to 1 Mo"}, "top": {"eV_against_the_top_on_the_structures_mesh": 0.0, "parting_Si5–C7_Å": 2.36, "bonded": "Si to 3 Mo; H to 1 Mo (×2); C to 2 Mo"}, "after": {"eV_against_the_top_on_the_structures_mesh": -0.53, "parting_Si5–C7_Å": 3.17, "bonded": "Si to 3 Mo; H to 1 Mo (×2); C to 3 Mo"}}, "at_the_top": {"bonds_to_the_slab_Å": {"Si5–Mo(s)": [2.52, 2.52, 2.59], "H6–Mo(s)": [1.87], "C7–Mo(s)": [2.39, 2.54], "H10–Mo(s)": [2.06]}, "own_bonds_Å": {"C1–Si5": 1.89, "Si5–H6": 1.67, "Si5–C7": 2.36, "C7–H10": 1.15}, "bader_charge_e": -0.59, "bader_charges_e": {"C1": -0.71, "Si5": 1.15, "C7": -0.53}, "work_function_eV": {"clean": 4.84, "with_it": 4.2}, "d_band_centre_of_the_bonded_atoms_when_clean_eV": -0.21, "largest_move_of_a_slab_atom_Å": 0.1, "wavenumbers_cm-1": "203i 86 100 135 170 192 226 264 286 341 466 533 683 731 751 766 1180 1193 1226 1327 1396 1401 1436 1443 2449 2822 2899 2943 3022 3026", "structure_Å": "C1 0.00 0.00 3.79; H2 0.36 -1.03 3.91; H3 0.79 0.68 4.15; H4 -0.91 0.13 4.40; Si5 -0.31 0.28 1.95; H6 -1.90 -0.23 1.87; C7 -1.12 2.49 2.08; H8 -1.10 2.04 3.09; H9 -0.68 3.50 2.27; H10 -2.25 2.67 2.00; Mo(s) -1.72 -0.53 0.03; Mo(s) 1.13 -0.52 0.04; Mo(s) 0.13 2.04 0.09; Mo(s) -2.60 2.16 0.04"}}, "run_times": ["a search for a fragment's poses with the learned potential PET-MAD (74 atoms): 330 s on 16 vCPUs (AMD EPYC).", "a search for a step's saddles with the learned potential PET-MAD (74 atoms): 860 s on 16 vCPUs (AMD EPYC).", "rev-vdW-DF2 search for a saddle and its ends in our DFT code, with the learned potential PET-MAD choosing the steps (74 atoms): 731 s on 16 vCPUs (AMD EPYC).", "rev-vdW-DF2 relaxation of a slab in our DFT code (64 atoms): 29 s on 16 vCPUs (AMD EPYC).", "rev-vdW-DF2 single point on a slab in our DFT code, with a search for lower electronic states, 3 runs (64 to 74 atoms): 20 to 329 s each on 16 vCPUs (AMD EPYC).", "r²SCAN+rVV10 single point on a slab in our DFT code, with a search for lower electronic states, 2 runs (64 to 74 atoms): 147 to 166 s each on 16 vCPUs (AMD EPYC).", "optB88-vdW single point on a slab in our DFT code, with a search for lower electronic states, 2 runs (64 to 74 atoms): 41 to 53 s each on 16 vCPUs (AMD EPYC).", "RPBE single point on a slab in our DFT code, with a search for lower electronic states, 2 runs (64 to 74 atoms): 45 to 112 s each on 16 vCPUs (AMD EPYC, Intel Xeon).", "searches for saddles and their ends with a learned potential, and not DFT (74 atoms): 20 s on one shared H100.", "rev-vdW-DF2 force constants of an adsorbate by finite differences in our DFT code, 2 runs (74 atoms): 1,971 to 2,827 s each on 16 vCPUs (Intel Xeon)."]}